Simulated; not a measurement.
{"step": "IrCl(CO)3* → IrCl(CO)2* + CO*", "face": "Ir(111)", "about": "Part of a network of reactions for the thermal atomic layer deposition of Ir on itself. The slab was cut from the crystal at rev-vdW-DF2's lattice (a = 3.859 Å), and is 11.1 Å thick, with its lowest 67% of atoms held. In rev-vdW-DF2's tests of this slab with Cl, CO and an adatom, a finer k-mesh than the energies' moved an energy of adsorption by up to 0.02 eV (1.0%), a wider cell (where the site was the same) by 0.05 eV (2.3%), and more held layers by 0.06 eV (2.9%), where the percentages are of those energies' mean size.", "method": "Plane-wave PAW DFT in our DFT code. rev-vdW-DF2 made the structures and vibrations, from starts that learned potentials proposed, and r²SCAN+rVV10, optB88-vdW and RPBE are single points on those structures. optB88-vdW is close kin to rev-vdW-DF2, so their agreement shows little, and RPBE has no dispersion, so it binds large fragments too weakly. A star marks what is adsorbed. Each fragment is alone in its cell on a clean face, where a film that grows is crowded and rough. Energies are electronic, with no zero-point energy unless they say so. The slab is Ir96, with its lowest 64 atoms held, in a cell of 1.03 nm² by 30 Å, with a dipole correction. Its k-mesh is 2×2 shifted for structures and 3×3 shifted for energies, which are extrapolated from a Gaussian smearing of 0.2 eV. Each energy had a search for lower electronic states. rev-vdW-DF2's also tested for a magnet, and the other methods have spin only where it found one. Wavenumbers are with the slab held still, so by the reduced mass the stretch of a bond to one of its atoms is too low, by up to about half where that atom is much the lighter. Reactants and products are each at their lowest found, and apart, from runs that aren't among those timed here. For a metal complex that any cycle doses, a whole silane, H2, O2, O3 and N2O, that is only among the forms in which it lands from the gas. Free molecules and solids were relaxed in rev-vdW-DF2 too, in cells and meshes of their own, and each method has one cutoff for them and the slab. Atoms count as bonded within 1.22 times the sum of their covalent radii plus 0.1 Å, and hollows of different stacking aren't told apart.", "search": "The learned potential PET-MAD began 18 scans and 40 guesses with the bonds half made, and refined the lowest, which it also tried at 24 other places. Another learned potential climbed from 32 copies of the lowest tops. DFT tried 3 of the lowest paths, and a lower one may exist. Moves between sites and conformers are taken to be faster than the step. One calculator jumped between all these structures, which is the likely cause of any warning on its trajectory's energy.", "known_errors": ["Against 15 barriers of small molecules on Ru, Rh, Ir and NiAl, derived from measurements (three are those of functionals that match molecular beams, one of them RPBE), the mean absolute error was 0.41 eV (46% of the mean size) in rev-vdW-DF2, 0.50 (55%) in r²SCAN+rVV10, 0.35 (39%) in optB88-vdW and 0.16 (18%) in RPBE. On average rev-vdW-DF2 put the 7 from the gas 0.56 eV (77%) too low, the 5 splittings on the surface 0.29 eV (31%) too low and the 3 recombinations 0.28 eV (22%) too high. In rev-vdW-DF2, 29 differences between them of over 0.2 eV (0.87 on average) were 58% off, and 86% had the right sign. So rev-vdW-DF2 missed our pass mark (0.2 eV and 25%, with differences under 50% off and 85% right in sign). RPBE met it. Trends between faces are barely tested. No measured case had a halogen, a precursor or a large ligand, or was on Mo or a silicide.", "In all 26 whole reactions that were checked against tabulated enthalpies (of metal halides, carbonyls and RuO₄), all four methods put the way from the gaseous precursor to the film too far uphill, by a mean 1.6 to 1.9 eV a molecule (47% to 57% of the mean size). Their spread doesn't show this error, and how it's shared among the steps is unknown.", "A random 162 steps were searched again on PET-MAD alone, about three times as hard and from another seed. In rev-vdW-DF2 its top was over 0.1 eV lower (about 14% of a typical barrier) in 24, and that much higher in 11. Only 10 of the lower ones were converged saddles that lead to the products, and those were at most 0.5 eV lower.", "As a test of the program alone, VASP made r²SCAN+rVV10 single points on the same structures for 1099 steps of smaller fragments without spin. Its barriers differed from our DFT code's by a mean 0.004 eV (0.6% of their mean size), and by at most 0.03."], "outcome": "The top is a saddle that was converged on DFT's forces, with a negative curvature along its mode. DFT relaxations from its two sides gave the structures before and after it. Those could stop at 0.05 eV/Å, so either may be a shelf and no true minimum.", "top_above_the_reactants_eV": {"rev-vdW-DF2": 0.02, "r²SCAN+rVV10": 0.02, "optB88-vdW": 0.03, "RPBE": 0.02, "range": "0.01 eV, of values near zero (0.01 eV without RPBE)"}, "top_above_the_free_molecule_eV": {"rev-vdW-DF2": -3.31, "r²SCAN+rVV10": -3.93, "optB88-vdW": -3.21, "RPBE": -1.54, "range": "2.39 eV, 80% of their mean size (0.72 eV without RPBE)", "signs": "agree"}, "reaction_energy_eV": {"rev-vdW-DF2": -0.59, "r²SCAN+rVV10": -0.6, "optB88-vdW": -0.61, "RPBE": -0.77, "range": "0.18 eV, 28% of their mean size (0.02 eV without RPBE)", "signs": "agree"}, "rates": {"about": "By transition-state theory, at kT/h over the highest in free energy of the top and the two sides, with no tunnelling, diffusion or count of equivalent paths. Where two fragments meet, a constant is per site, and is to be multiplied by both coverages. The adsorbate's atoms vibrate harmonically on a rigid slab, with imaginary modes and those under 50 cm⁻¹ raised to that, which understates the entropy of what is loosely bound.", "°C": [200, 300, 400], "forward": {"rev-vdW-DF2_zero_point_change_to_the_top_eV": -0.01, "rev-vdW-DF2_prefactor_over_the_top_at_300_°C_per_s": "3.6e+12", "log10_rate_constant_per_s": {"rev-vdW-DF2": [12.4, 12.5, 12.5], "r²SCAN+rVV10": [12.4, 12.5, 12.5], "optB88-vdW": [12.4, 12.4, 12.4], "RPBE": [12.4, 12.5, 12.5], "range": [0.0, 0.1, 0.1], "range_without_RPBE": [0.0, 0.1, 0.1]}}, "backward": {"rev-vdW-DF2_zero_point_change_to_the_top_eV": -0.02, "rev-vdW-DF2_prefactor_over_the_top_at_300_°C_per_s": "2.0e+12", "log10_rate_constant_per_s": {"rev-vdW-DF2": [6.0, 7.1, 7.9], "r²SCAN+rVV10": [5.9, 7.0, 7.8], "optB88-vdW": [5.7, 6.9, 7.7], "RPBE": [4.1, 5.5, 6.5], "range": [1.9, 1.6, 1.4], "range_without_RPBE": [0.3, 0.2, 0.2]}}, "from_the_gas": {"about": "Of an ideal gas that is trapped at every collision, and then either leaves or takes this step, on 15 sites a nm².", "collisions_per_site_and_s_at_10_Pa": [4600.0, 4200.0, 3800.0], "log10_chance_per_collision": {"rev-vdW-DF2": [0.0, 0.0, 0.0], "r²SCAN+rVV10": [0.0, 0.0, 0.0], "optB88-vdW": [0.0, 0.0, 0.0], "RPBE": [0.0, 0.0, 0.0], "range": [0.0, 0.0, 0.0], "range_without_RPBE": [0.0, 0.0, 0.0]}}}, "in_rev-vdW-DF2": {"apart": {"IrCl(CO)3*": "Ir to 3 Ir; C to 1 Ir (×2); Cl to 1 Ir", "IrCl(CO)2*": "Ir to 3 Ir; C to 1 Ir; Cl to 1 Ir", "CO*": "C to 1 Ir"}, "along_the_path": {"before": {"eV_against_the_top_on_the_structures_mesh": -0.02, "parting_Ir1–C2_Å": 2.45, "bonded": "Ir to 3 Ir; C to 1 Ir (×2); Cl to 1 Ir"}, "top": {"eV_against_the_top_on_the_structures_mesh": 0.0, "parting_Ir1–C2_Å": 2.74, "bonded": "Ir to 3 Ir; C to 1 Ir (×2); Cl to 1 Ir"}, "after": {"eV_against_the_top_on_the_structures_mesh": -0.21, "parting_Ir1–C2_Å": 3.1, "bonded": "Ir to 3 Ir; C to 2 Ir; C to 1 Ir; Cl to 1 Ir"}}, "at_the_top": {"bonds_to_the_slab_Å": {"Ir1–Ir(s)": [2.55, 2.72, 2.76], "C2–Ir(s)": [1.88], "C6–Ir(s)": [1.96], "Cl8–Ir(s)": [2.48]}, "own_bonds_Å": {"C2–O3": 1.17, "Ir1–C4": 1.86, "C4–O5": 1.15, "Ir1–C6": 2.1, "C6–O7": 1.18, "Ir1–Cl8": 2.42}, "bader_charge_e": -0.41, "bader_charges_e": {"Ir1": 0.48, "C2": 0.87, "O3": -1.08, "C4": 0.98, "O5": -1.08, "C6": 0.82, "O7": -1.06, "Cl8": -0.35}, "work_function_eV": {"clean": 5.75, "with_it": 5.82}, "d_band_centre_of_the_bonded_atoms_when_clean_eV": -2.13, "largest_move_of_a_slab_atom_Å": 0.29, "wavenumbers_cm-1": "96i 49 58 62 68 86 88 121 140 175 218 230 249 388 395 444 453 455 459 506 525 1811 1912 2018", "structure_Å": "Ir1 0.00 0.00 2.21; C2 -0.87 -2.57 1.84; O3 -1.05 -2.97 2.92; C4 0.44 1.42 3.33; O5 0.74 2.34 3.95; C6 -2.02 0.55 2.23; O7 -2.76 0.61 3.15; Cl8 2.04 -1.28 2.52; Ir(s) -0.47 -1.75 0.19; Ir(s) -1.84 0.71 0.28; Ir(s) 0.95 0.74 -0.04; Ir(s) 2.31 -1.69 0.09"}}, "doubts": ["Some of these results are doubtful; see the notes after them."], "notes_on_the_results": {"doubts": ["On PET-MAD the molecule broke as it landed in 22 of 64 tries, so it probably also has a faster way to split than this one."]}, "run_times": ["a search for a fragment's poses with the learned potential PET-MAD (104 atoms): 757 s on 16 vCPUs (AMD EPYC).", "a search for a step's saddles with the learned potential PET-MAD (104 atoms): 642 s on 16 vCPUs (AMD EPYC).", "rev-vdW-DF2 search for a saddle and its ends in our DFT code, with the learned potential PET-MAD choosing the steps, 2 runs (104 atoms): 604 to 774 s each on 16 vCPUs (AMD EPYC).", "rev-vdW-DF2 relaxation of a slab in our DFT code (96 atoms): 58 s on 16 vCPUs (AMD EPYC).", "rev-vdW-DF2 single point on a slab in our DFT code, with a search for lower electronic states, 3 runs (96 to 104 atoms): 37 to 571 s each on 16 vCPUs (AMD EPYC).", "r²SCAN+rVV10 single point on a slab in our DFT code, with a search for lower electronic states, 2 runs (96 to 104 atoms): 276 to 329 s each on 16 vCPUs (AMD EPYC).", "optB88-vdW single point on a slab in our DFT code, with a search for lower electronic states, 2 runs (96 to 104 atoms): 70 to 104 s each on 16 vCPUs (AMD EPYC).", "RPBE single point on a slab in our DFT code, with a search for lower electronic states, 2 runs (96 to 104 atoms): 49 to 52 s each on 16 vCPUs (AMD EPYC).", "searches for saddles and their ends with a learned potential, and not DFT (104 atoms): 18 s on one shared H100.", "rev-vdW-DF2 force constants of an adsorbate by finite differences in our DFT code, 2 runs (104 atoms): 610 to 617 s each on 16 vCPUs (AMD EPYC)."]}